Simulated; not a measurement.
{"formula": "Zr10WSb5", "space_group": "I422", "property": "orbital make-up of the electronic states", "method": {"name": "r²SCAN, with Löwdin's projections of the states", "program": "our DFT code", "known_error": "In our tests on 61 crystals, our DFT code and VASP agreed within 0.05 eV on a centre and 1 point on a share nine times in ten, but another choice of orbitals often changes a share by 10 to 60% of itself, and typically moves a centre by 0.1 eV, or by 0.3 for an early metal's d and 0.7 for a metal's p."}, "notes": ["Our DFT code projects the states on free atoms' orbitals, made orthogonal by Löwdin's method, and our own script averages over energy, so counts and shares are approximate.", "A shell's centre is the mean energy of the middle 80% of its filled states, over all its element's atoms, and its marks are the means around their 10% and 90% points. Its count includes its share of the bonds, so a formally empty shell has one too.", "Energies are from the Fermi level, and states are counted down to −17 eV. A shell may have gaps between its marks, so its centre is a mean and needn't be a level. Weight in a distant band can pull a mark far out, and the centre too.", "Densities of states are of both spins, and are converged to about 5%, except beside narrow peaks and in dips. Those at the Fermi level are averaged over about 0.1 eV, so beside a steep edge they take in its tail.", "The rest of the states lies in shells that aren't named, such as most elements' outer s, or in no orbital, as between the atoms. Most metals' empty p shells aren't projected on, so their neighbours' counts and shares take in part of that weight.", "These states are calculated without spin–orbit coupling, which would split Sb 5p and W 5d."], "structure": {"cell": {"a": 11.198, "c": 5.632}, "sites": [["Zr", "4c", 0, 0.5, 0], ["Zr", "16k", 0.0772, 0.215, 0.2418], ["W", "2a", 0, 0, 0], ["Sb", "2b", 0, 0, 0.5], ["Sb", "8j", 0.1624, 0.6624, 0.25]], "relaxed_in": "r²SCAN", "starting_structure": "a calculated one, made by putting other elements into a structure from the Materials Project or the Crystallography Open Database and relaxing it with the learned potential PET-OMat"}, "values": {"filled_shells": {"Zr 4d": {"electrons_per_atom": 3.2, "centre_eV": -1.76, "lower_mark_eV": -5.0, "upper_mark_eV": -0.3}, "W 5d": {"electrons_per_atom": 5.0, "centre_eV": -2.01, "lower_mark_eV": -4.0, "upper_mark_eV": -0.6}, "Sb 5s": {"electrons_per_atom": 1.5, "centre_eV": -10.27, "lower_mark_eV": -10.9, "upper_mark_eV": -8.5}, "Sb 5p": {"electrons_per_atom": 3.6, "centre_eV": -3.7, "lower_mark_eV": -5.2, "upper_mark_eV": -2.0}}, "states_at_the_fermi_level_per_eV_per_atom": 0.77, "mean_states_per_eV_per_atom_in_ranges_from_the_fermi_level": {"−1.5 to 0 eV": 0.9, "−0.3 to 0 eV": 0.86, "0 to 0.3 eV": 0.58, "0 to 1.5 eV": 0.68}, "shares_at_the_fermi_level_percent": {"Zr 4d": 78, "W 5d": 7, "Sb 5p": 4, "Sb 5s": 1, "the rest": 10}, "states_at_the_fermi_level_per_eV_per_atom_of_its_element": {"Zr 4d": 0.97, "W 5d": 0.87, "Sb 5s": 0.014, "Sb 5p": 0.11}}, "ground_state": {"method": "r²SCAN", "program": "our DFT code", "energy_above_hull_meV_per_atom": 40, "magnetic_order": "none"}, "notes_on_the_results": {"notes": ["Within 1.5 eV of the Fermi level the density of states, per eV and atom and averaged over about 0.1 eV, is highest (1.33) at −0.55 eV. It stays above half of that from −1.18 to +0.08 eV. Within 1.5 eV of the Fermi level it is lowest (0.47) at −1.35 eV."]}, "run_times": {"this_property": ["Our DFT code, r²SCAN single point with density of states (16 atoms, 7×7×7 k-mesh, 13×13×13 k-mesh for the density of states): 2.1 min on 16 vCPUs (AMD EPYC)."]}}